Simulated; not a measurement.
{"formula": "PbUO4", "space_group": "Pbcm", "property": "Seebeck coefficient against doping and temperature", "of": {"carriers": "electrons"}, "method": {"name": "Boltzmann equation at a constant relaxation time, on HSE06's bands with spin–orbit coupling, as our own script fitted them to its levels and r²SCAN's", "program": "The DFT code and BoltzTraP2 26.3.1", "known_error": "In our only tests with gaps over 1 eV in r²SCAN, on three oxides and TiCoSb, whose gaps reach 2.2 eV, it fell short of all 14 measured coefficients, typically by a third. Our checks add no k-points between the lines that a note describes, so a value can occasionally be off by several times what they show, above all where many bands cross near an edge, as in a supercell."}, "notes": ["Each mass is that of one parabolic band with as many electrons and the same conductivity or Seebeck coefficient.", "The values without an axis are for grains of all orientations side by side.", "While one sign of carrier conducts, the coefficient depends on how the relaxation time changes with energy, and not on its length. The second set of values has scattering in proportion to the density of states, which in doped crystals missed measurements by more, nearly always falling short, and sometimes had the wrong sign.", "Doping only moves the Fermi level in the static crystal's bands, which is crude at 10²¹ per cm³. Phonon drag and polarons are left out, and whether the crystal can be so doped or so heated isn't calculated.", "The remaining notes are on the crystal's structure and ground state.", "Where empty 5f levels set the gap, that in r²SCAN can be far narrower than a hybrid functional's, and we haven't tested it against measurement.", "With spin–orbit coupling a gap in r²SCAN is usually too narrow, so it needn't be nearer the real one than the gap without."], "caution": "Some of these results are doubtful; see the notes after them.", "structure": {"cell": {"a": 5.586, "b": 7.98, "c": 8.248}, "sites": [["Pb", "4d", 0.4947, 0.2049, 0.25], ["U", "4a", 0, 0, 0], ["O", "4c", 0.8425, 0.25, 0], ["O", "4d", 0.1357, 0.0395, 0.25], ["O", "8e", 0.2963, 0.0863, 0.5782]], "relaxed_in": "r²SCAN", "starting_structure": "a calculated one from the Materials Project"}, "values": {"net_doping_per_cm3": [1e+18, 1e+19, 1e+20, 1e+21], "seebeck_coefficient_microvolt_per_K": {"300 K": [-679, -481, -287, -112], "600 K": [-764, -566, -368, -175], "900 K": [-808, -610, -411, -215]}, "seebeck_coefficient_with_scattering_by_density_of_states_microvolt_per_K": {"300 K": [-599, -402, -212, -61], "600 K": [-704, -506, -309, -119], "900 K": [-760, -561, -363, -168]}, "seebeck_coefficient_by_axis_microvolt_per_K": {"a": {"300 K": [-620, -422, -228, -62], "600 K": [-718, -519, -322, null], "900 K": [null, null, null, null]}, "b": {"300 K": [-672, -474, -280, -99], "600 K": [-754, -556, -358, -165], "900 K": [-803, -605, -407, -211]}, "c": {"300 K": [-695, -497, -303, -126], "600 K": [-776, -578, -380, -186], "900 K": [-814, -616, -417, -220]}}, "conductivity_over_relaxation_time_1e18_per_ohm_m_s": {"300 K": [0.0062, 0.061, 0.6, 4.8], "600 K": [0.0034, 0.034, 0.34, 2.9], "900 K": [0.0021, 0.021, 0.21, 1.9]}, "conductivity_over_relaxation_time_by_axis_1e18_per_ohm_m_s": {"a": {"300 K": [0.0015, 0.015, 0.14, 0.69], "600 K": [0.00056, 0.0055, 0.053, null], "900 K": [null, null, null, null]}, "b": {"300 K": [0.0081, 0.081, 0.78, 6.1], "600 K": [0.0042, 0.042, 0.41, 3.4], "900 K": [0.0025, 0.025, 0.25, 2.2]}, "c": {"300 K": [0.0088, 0.088, 0.87, 7.7], "600 K": [0.0056, 0.056, 0.55, 4.9], "900 K": [0.0036, 0.036, 0.36, 3.2]}}, "fermi_level_above_the_conduction_band_bottom_eV": {"300 K": [-0.14, -0.08, -0.02, 0.06], "600 K": [-0.35, -0.23, -0.11, 0.02], "900 K": [-0.59, -0.42, -0.24, -0.05]}, "conductivity_mass_in_electron_masses": {"300 K": [4.6, 4.6, 4.7, 5.9], "600 K": [8.2, 8.2, 8.3, 9.8], "900 K": [13, 13, 13, 15]}, "seebeck_mass_in_electron_masses": {"300 K": [4.2, 4.2, 4.3, 4.1], "600 K": [4.1, 4.1, 4.1, 3.9], "900 K": [3.8, 3.8, 3.8, 3.6]}, "highest_power_factor_over_relaxation_time_1e10_W_per_m_K2_s": {"300 K": 7.0, "600 K": 8.9, "900 K": 8.7}, "doping_at_that_power_factor_per_cm3": {"300 K": 5e+20, "600 K": 8e+20, "900 K": 1e+21}, "seebeck_coefficient_at_that_power_factor_microvolt_per_K": {"300 K": -167, "600 K": -191, "900 K": -215}, "gap_of_these_bands_eV": 2.77}, "ground_state": {"method": "r²SCAN", "program": "dft", "energy_above_hull_meV_per_atom": 0, "magnetic_order": "none"}, "notes_on_the_results": {"notes": ["Those differ slightly, which adds to the error of any difference between the runs, and can by itself fail a check.", "The bands are r²SCAN's, corrected by a fit to HSE06's own levels at 36 k-points. Near the edges the fit misses a point that is left out of it by about 7 meV, on average.", "The bands have a gap of 2.77 eV, against a gap of 1.38 eV in r²SCAN with spin–orbit coupling. HSE06 places f bands only roughly, so these results would be unreliable if the narrow f bands of U lay near a band edge, which this calculation doesn't tell.", "Within 0.3 eV of their bottom, the conduction bands have minima at Γ (one valley), at the zone-boundary point k = (0.5, 0, 0) (one valley, 0.14 eV higher), at the zone-boundary point k = (0.5, 0, 0) (one valley, 0.17 eV higher) and at the zone-boundary point k = (0.5, 0, 0.5) (one valley, 0.23 eV higher). Here k is in the reciprocal axes of the conventional cell. Valleys with a barrier of under 15 meV between them count as one. Where two bands cross, the interpolation can make the crossing look like a valley.", "The electrons are so heavy that their band is probably the f band of U, so these values are unreliable.", "The sums count the calculated bands' states within 1.2 eV of the band edges, with BoltzTraP2's limit on the Fermi function's argument (fd._FD_XMAX) set to 60. For the second set, our script finds the mean squared velocity at each energy in bins of 0.005 meV, on up to eight randomly shifted k-meshes.", "BoltzTraP2 interpolated the bands from 280 k-points that symmetry leaves distinct, and misses further points near the edges by about 1 meV. The crystal's lattice planes lie up to 8.2 Å apart, so each k-point near a band edge was put on a line of 12 across the zone, at right angles to those planes. As a check, the sums were repeated with lines of half as many, and with a Fourier series that is smoother from one line to the next, each time with other random shifts. That changes the given tables of Seebeck coefficients and conductivities by 5% or less, with a coefficient's size taken as at least 86 μV/K and at most 500. Any that it changes by over 5%, or doesn't give, is null, as is an axis's coefficient wherever its conductivity is. So is any mass or power factor that rests on one, or itself changes by over 10%, or whose best doping isn't settled.", "The highest power factor is sought among the dopings of 10¹⁷ to 10²¹ per cm³ that give the coefficient the carriers' own sign, and leave the Fermi level within 0.5 eV of the gap. At 900 K it is still rising at one of those limits."]}, "run_times": {"this_property": ["r²SCAN+SOC single point with band energies, 5 runs (24 atoms, 24 k-points): from 11 s (bands at 6 k-points) to 58 s (bands at 44 k-points) on 16 vCPUs, summing to 2.1 min.", "Gaussian-process model of a hybrid's correction to the bands, 3 runs: 1 to 2 s each on 4 vCPUs (AMD EPYC), summing to 4 s.", "HSE06+SOC single point with band energies, 4 runs (24 atoms, 12 k-points, light settings): from 7.9 min (bands at 6 k-points) to 26 min (bands at 9 k-points) on 32 vCPUs (Intel Xeon), summing to 64 min.", "r²SCAN+SOC single point with band energies, 4 runs (24 atoms, 24 k-points): from 5.0 min to 17 min (both of those: bands at 52 k-points) on 16 vCPUs (Intel Xeon), summing to 45 min.", "BoltzTraP2, band interpolation and Boltzmann transport, 3 runs (24 atoms, 21 bands): from 13 s to 17 s (both of those: 280 irreducible k-points) on 4 vCPUs (AMD EPYC), summing to 45 s.", "BoltzTraP2, band interpolation and search for valleys (24 atoms, 21 bands, 79 irreducible k-points): 2 s on 4 vCPUs (AMD EPYC).", "Together these used 47 vCPU-hours."]}}